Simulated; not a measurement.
{"fragment": "CH3CH(CH2)CH3", "formula": "C4H9", "abbreviations": {"CH3CH(CH2)CH3": "isobutyl, C4H9"}, "face": "D0₂₃-ZrAl₃(110)", "about": "Part of a network of reactions for the thermal atomic layer deposition of ZrAl3 on itself. The slab was cut from the crystal at rev-vdW-DF2's lattice (a = 4.007, c = 17.296 Å), and is 8.6 Å thick, with its lowest 57% of atoms held and Al outermost. In rev-vdW-DF2 it had the lowest surface energy of 26 endings of 5 low-index faces that aren't polar, each in its smallest cell, at chemical potentials midway between those of the film's equilibria with its two neighbouring solids. In rev-vdW-DF2's tests of this slab with Cl, CO and an adatom, a finer k-mesh than the energies' moved an energy of adsorption by up to 0.03 eV (1.9%), a wider cell (where the site was the same) by 0.01 eV (0.7%), and more held layers by 0.05 eV (3.6%), where the percentages are of those energies' mean size. The film is taken to be this form of the crystal, though it may grow in another, or be amorphous.", "method": "Plane-wave PAW DFT. rev-vdW-DF2 made the structures and vibrations, from starts that learned potentials proposed, and r²SCAN+rVV10, optB88-vdW and RPBE are single points on those structures. optB88-vdW is close kin to rev-vdW-DF2, so their agreement shows little, and RPBE has no dispersion, so it binds large fragments too weakly. A star marks what is adsorbed. Each fragment is alone in its cell on a clean face, where a film that grows is crowded and rough. Energies are electronic, with no zero-point energy unless they say so. The slab is Al66Zr18, with its lowest 48 atoms held, in a cell of 1.47 nm² by 27.5 Å, with a dipole correction. Its k-mesh is 2×2 shifted for structures and 3×3 shifted for energies, which are extrapolated from a Gaussian smearing of 0.2 eV. Each energy had a search for lower electronic states. rev-vdW-DF2's also tested for a magnet, and the other methods have spin only where it found one. Free molecules and solids were relaxed in rev-vdW-DF2 too, in cells and meshes of their own, and each method has one cutoff for them and the slab. Atoms count as bonded within 1.22 times the sum of their covalent radii plus 0.1 Å, and hollows of different stacking aren't told apart. Wavenumbers are with the slab held still, so by the reduced mass the stretch of a bond to one of its atoms is too low, by up to about half where that atom is much the lighter.", "search": "The learned potential PET-MAD relaxed 112 starts, which were made by docking it at random sites. It then tried 64 changes to the lowest. Another learned potential relaxed 144 more starts. DFT relaxed 5 of the proposed structures.", "known_errors": ["Against 9 binding energies of H, O and small molecules on Ru, Rh and Ir, derived from measurements, the mean absolute error was 0.33 eV (29% of the mean size) in rev-vdW-DF2, 0.49 (43%) in r²SCAN+rVV10, 0.33 (29%) in optB88-vdW and 0.29 (25%) in RPBE. In rev-vdW-DF2, all of them were too strong. RPBE's error is mostly that of NH₃ and two alkanes, which it binds too weakly or not at all. In rev-vdW-DF2, 7 differences between them of over 0.2 eV (0.61 on average) were 25% off, and 100% had the right sign. So rev-vdW-DF2 missed our pass mark (0.2 eV and 25%, with differences under 50% off and 85% right in sign). Trends between faces are barely tested. No measured case had a halogen, a precursor or a large ligand, or was on Mo or a compound.", "A random 75 early fragments were searched again, about three times as hard and from another seed. In rev-vdW-DF2 that found a state over 0.1 eV lower (3% of a mean formation energy) in 6 of them, by at most 0.8 eV. The larger ones among them had had about 50 to 65 starts on PET-MAD, where later ones have 112."], "formation_energy_eV": {"reaction": "4 CH4(g) → CH3CH(CH2)CH3* + 3.5 H2(g)", "rev-vdW-DF2": 2.01, "r²SCAN+rVV10": 2.33, "optB88-vdW": 1.93, "RPBE": 3.08, "range": "1.15 eV, 49% of their mean size (0.40 eV without RPBE)", "signs": "agree"}, "in_rev-vdW-DF2": {"bonded": "C to 1 Al", "bonds_to_the_slab_Å": {"C1–Al(s)": [2.02]}, "own_bonds_Å": {"C1–C4": 1.53, "C4–C6": 1.53, "C4–C10": 1.53}, "bader_charge_e": -0.75, "bader_charges_e": {"C1": -0.64, "C4": 0.08, "C6": 0.02, "C10": 0.03}, "work_function_eV": {"clean": 4.21, "with_it": 4.15}, "largest_move_of_a_slab_atom_Å": 0.25, "poses_and_their_eV_above_it_on_the_structures_mesh": [["C to 1 Al", 0.0], ["C to 1 Al", 0.04], ["C to 1 Al", 0.05]], "structure_Å": "C1 0.00 0.00 2.21; H2 -0.38 -0.87 2.78; H3 -0.75 0.80 2.34; C4 1.34 0.44 2.81; H5 1.81 1.20 2.11; C6 2.32 -0.72 2.93; H7 3.31 -0.39 3.29; H8 1.93 -1.47 3.64; H9 2.46 -1.23 1.96; C10 1.18 1.17 4.14; H11 0.72 0.49 4.89; H12 0.52 2.05 4.04; H13 2.15 1.51 4.54; Al(s) -0.11 -0.48 0.25"}, "run_times": ["a search for a fragment's poses with the learned potential PET-MAD (97 atoms): 483 s on 16 vCPUs (AMD EPYC).", "relaxations with a learned potential, and not DFT (97 atoms): 21 s on one shared H100.", "rev-vdW-DF2 relaxation of a slab, 6 runs (84 to 97 atoms): 34 to 773 s each on 16 vCPUs (AMD EPYC, Intel Xeon).", "rev-vdW-DF2 single point on a slab, with a search for lower electronic states, 3 runs (84 to 97 atoms): 20 to 343 s each on 16 vCPUs (AMD EPYC).", "r²SCAN+rVV10 single point on a slab, with a search for lower electronic states, 2 runs (84 to 97 atoms): 112 to 156 s each on 16 vCPUs (AMD EPYC, Intel Xeon).", "optB88-vdW single point on a slab, with a search for lower electronic states, 2 runs (84 to 97 atoms): 58 to 71 s each on 16 vCPUs (AMD EPYC, Intel Xeon).", "RPBE single point on a slab, with a search for lower electronic states, 2 runs (84 to 97 atoms): 30 to 35 s each on 16 vCPUs (AMD EPYC).", "rev-vdW-DF2 force constants of an adsorbate by finite differences in the DFT code, 3 runs (97 atoms): 335 to 1,441 s each on 16 vCPUs (AMD EPYC, Intel Xeon)."]}